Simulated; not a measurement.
{"formula": "CaSb2O4", "space_group": "P4_2/mbc", "property": "refractive index and optical absorption", "method": {"name": "r²SCAN by independent particles, moved to HSE06's gap, without excitons, local fields, phonons or spin–orbit coupling", "program": "dft", "known_error": "In our tests on 54 crystals with direct gaps over 1.2 eV, it missed the refractive index measured below the gap by 3% on average, while Abbe numbers were about a quarter too high, and absorption near the edge was often only half the measured."}, "notes": ["If p, d or f levels of Sb form a band edge, spin–orbit coupling mixes them, which can brighten a weak or forbidden transition, though not one that parity forbids, and can shrink the spread between polarisations.", "The onsets share the error of HSE06's gap. In our tests on 31 oxides and halides of Zn, Cd, Ga, In, Ge, Sn or Sb, HSE06's gap was nearly always narrower than the measured one, by 0.55 eV on average.", "The remaining notes are on the crystal's structure and ground state.", "The gap in r²SCAN is typically 20 to 30% too narrow, by our tests."], "caution": "The crystal's structure or ground state is in some doubt; see the notes after the results.", "values": {"refractive_index_at_long_wavelengths": 1.94, "electronic_permittivity": 3.78, "refractive_index_at_589_nm": 2.01, "refractive_index_at_589_nm_by_polarisation": {"across c": 1.98, "along c": 2.07}, "birefringence_at_long_wavelengths": 0.079, "birefringence_at_589_nm": 0.09, "abbe_number": 20, "onset_of_direct_absorption_at_1_per_μm_eV": 4.08, "onset_above_band_gap_eV": 0.48, "onset_of_direct_absorption_at_10_per_μm_eV": 4.43, "direct_absorption_at_589_nm_per_μm": 0, "efficiency_of_an_ideal_solar_cell_0.5_μm_thick_by_direct_absorption_percent": 0.0}, "structure": {"cell": {"a": 9.166, "c": 6.24}, "sites": [["Ca", "4d", 0, 0.5, 0.25], ["Sb", "8h", 0.1752, 0.184, 0], ["O", "8g", 0.1832, 0.6832, 0.25], ["O", "8h", 0.1449, 0.3906, 0]], "relaxed_in": "r²SCAN", "starting_structure": "a guess, made by putting other elements into another crystal's structure, and relaxing or resizing it with learned potentials"}, "ground_state": {"method": "r²SCAN", "program": "dft", "energy_above_hull_meV_per_atom": 52, "magnetic_order": "none"}, "notes_on_the_results": {"notes": ["Every transition is moved up by 0.64 eV, which makes the least direct gap 3.61 eV, as in HSE06. That is also its band gap.", "The transition across r²SCAN's least direct gap, at Γ, is weak: its Kane energy 2|p|²/m is 0.03 eV, as a mean over polarisations (0.04 across c and 0.00 along c). That is summed over the 2 transitions within about 0.03 eV of the lowest. The first transition at that point whose mean Kane energy is 1 eV or more lies 0.47 eV higher.", "Direct absorption that is under 1 per μm, but can still matter in a thick piece, begins at the least direct gap of 3.61 eV.", "Some polarisation reaches 1 per μm at 4.07 eV, and at 4.22 eV all of them do, a spread of 0.15 eV. By axis, it is first reached at 4.07 eV across c and 4.22 eV along c.", "Up to 11 eV, the mean ε₂, smoothed by 0.1 eV, has peaks of 4.5 at 5.3 eV and 4.7 at 8.9 eV.", "The remaining notes are on the crystal's structure and ground state.", "Another structure of this formula, one built by analogy with a form of SrBi₂O₄, in space group C2/m, lies 50 meV per atom below the crystal."]}, "run_times": {"this_property": ["HSE06 single point (28 atoms, 16 k-points): 44 s on 16 vCPUs (Intel Xeon).", "r²SCAN single point with independent-particle optics (28 atoms, 45 k-points, 251 bands, k·p interpolation between the k-points): 4.3 min on 4 vCPUs (Intel Xeon).", "r²SCAN single point with independent-particle optics (28 atoms, 45 k-points, 1 k-point for the optics, 69 empty bands): 67 s on 4 vCPUs (Intel Xeon).", "Together these used 34 vCPU-minutes."]}}